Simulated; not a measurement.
{"formula": "Fe7Si2O12", "space_group": "C2/c", "property": "effective masses", "method": {"name": "r²SCAN+U without spin–orbit coupling or phonons, as the bare bands' conductivity masses, averaged over each edge's carriers at 300 K", "program": "The DFT code and BoltzTraP2 26.3.1"}, "notes": ["A carrier's mass is the harmonic mean over directions.", "The distance to the next band is the least at one k-point, among the states within 0.1 eV of the edge.", "A density-of-states mass is that of one band with both spins which would hold as many carriers.", "The moments are held in their order, which a real crystal may have lost at 300 K. Another order, even of nearly the same energy, can halve or double a heavy mass.", "Values are capped at 50 mₑ. A heavier mass is only rough, and the interpolation's noise can make it far too light.", "These masses can depend strongly on the U, and with the same U two codes differed by a quarter in one of our tests. Real carriers in such a crystal may hop as small polarons, which are left out.", "Coordinates of k are in the reciprocal axes of the conventional cell.", "The remaining notes are on the crystal's structure and ground state.", "In our tests on oxides, the gap in r²SCAN with a U missed measured ones by 0.5 eV on average, and was about as often too wide as too narrow.", "r²SCAN+U can choose the wrong magnetic order, or give one to a crystal that really has none."], "caution": "Some of these results are doubtful; see the notes after them.", "values": {"electron_mass_mₑ": 3.6, "electron_masses_by_direction_mₑ": {"along a": 2.4, "along b": 2.5, "normal to the ab plane": "over 50"}, "electron_density_of_states_mass_mₑ": 3.9, "effective_density_of_conduction_states_at_300_K_per_cm3": 1.9e+20, "conduction_bottom_at": "zone-boundary point k = (0.5, 0.5, 0)", "distance_to_the_next_conduction_band_of_its_spin_eV": 0.0, "distance_to_the_conduction_bottom_of_the_other_spin_eV": 1.24, "hole_mass_mₑ": 3.9, "hole_masses_by_direction_mₑ": {"at 23° from the normal to the bc plane": 2.2, "at 3° from [10−1]": 5.1, "along b": 8.6}, "hole_density_of_states_mass_mₑ": 2.3, "effective_density_of_valence_states_at_300_K_per_cm3": 8.5e+19, "valence_top_at": "Γ", "distance_to_the_next_valence_band_of_its_spin_eV": 0.01, "distance_to_the_valence_top_of_the_other_spin_eV": 0.96}, "structure": {"cell": {"a": 8.3, "b": 8.292, "c": 13.233, "beta": 108.66}, "sites": [["Fe", "4a", 0, 0, 0], ["Fe", "4c", 0.25, 0.25, 0], ["Fe", "4e", 0, 0.872, 0.25], ["Fe", "8f", 0.0796, 0.2509, 0.162], ["Fe", "8f", 0.1676, 0.4976, 0.3362], ["Si", "8f", 0.1704, 0.3737, 0.586], ["O", "8f", 0.0182, 0.2556, 0.5101], ["O", "8f", 0.0793, -0.0001, 0.1581], ["O", "8f", 0.0928, 0.4888, 0.6607], ["O", "8f", 0.1759, 0.2567, 0.8401], ["O", "8f", 0.1754, 0.2424, 0.3379], ["O", "8f", 0.2488, 0.4867, 0.5096]], "relaxed_in": "r²SCAN+U (U = 2.5 eV on Fe)", "starting_structure": "a calculated one from the Materials Project"}, "ground_state": {"method": "r²SCAN+U", "program": "dft", "energy_above_hull_meV_per_atom": 21, "magnetic_order": "ferrimagnetic"}, "notes_on_the_results": {"notes": ["Electrons, whose edge lies at the zone-boundary point k = (0.5, 0.5, 0): 2.44 mₑ along a, 2.48 along b and 110 normal to the ab plane, with a harmonic mean of 3.65. Their density-of-states mass, that of one band with both spins which would hold as many carriers as all their valleys do, is 3.88 mₑ. At the edge's own wavevector, the next band of its spin lies 0.35 eV higher. Among the states within 0.1 eV of the edge, that vertical distance falls to zero. The other spin's edge lies about 1.24 eV higher.", "The gap of these bands, 0.29 eV, is well under HSE06's, 0.82, but HSE06 can overstate the gaps of such compounds, so either may be the nearer.", "The real crystal may be a metal, without these band edges."], "on_the_method": {"known_error": "We have no test on magnets or on bands as narrow as its electrons' and holes', whose masses depend strongly on the functional and the U, and whose real carriers often hop as small polarons."}}, "run_times": {"this_property": ["r²SCAN+U single point with band energies, 10 runs (42 atoms, 120 k-points, spin-polarised): from 36 s (bands at 8 k-points) to 3.9 min (bands at 160 k-points) on 16 vCPUs, summing to 18 min.", "BoltzTraP2, band interpolation and Boltzmann transport (42 atoms, 8 bands, 543 irreducible k-points): 20 s on 4 vCPUs (Intel Xeon).", "Together these used 4.9 vCPU-hours."]}}